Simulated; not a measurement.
{"formula": "Ca3CoGa3Ge2", "space_group": "P-62m", "property": "magnetic moments under pressure", "method": {"name": "r²SCAN, from cells of slightly less and more volume with the shape and atoms relaxed, at 0 K", "program": "dft", "known_error": "In our tests of r²SCAN on three strongly magnetic metals, the net moment's fall with pressure was within 12% of the measured one in two of them, but three times too small in YFe₂, and in 29 crystals whose d ln m/d ln V was 1 or more, another meta-GGA found no magnetic order in half, and typically differed by a factor of two in the rest."}, "notes": ["The remaining notes are on the crystal's structure and ground state.", "r²SCAN puts the magnetic metals Cr, Fe and Co too low in energy beside many of their compounds, so one that has been made can seem unstable, most of all where that element is among its competing phases.", "r²SCAN can give a metal moments that are too large, or that the real one lacks, and can choose the wrong order."], "caution": "Some of these results are doubtful; see the notes after them.", "structure": {"cell": {"a": 6.947, "c": 4.284}, "sites": [["Ca", "3f", 0.419, 0, 0], ["Co", "1a", 0, 0, 0], ["Ga", "3g", 0.7703, 0, 0.5], ["Ge", "2d", "1/3", "2/3", 0.5]], "relaxed_in": "r²SCAN", "starting_structure": "a calculated one from the Alexandria database"}, "values": {"log_moment_slope_with_log_volume": 1.59, "hydrostatic_bulk_modulus_GPa": 59.5}, "ground_state": {"method": "r²SCAN", "program": "dft", "energy_above_hull_meV_per_atom": 117, "magnetic_order": "antiferromagnetic"}, "notes_on_the_results": {"notes": ["With 2% less and more volume (steps of 0.02 in ln V), and the shape and atoms relaxed, in the same magnetic order, the pressure changes by +1.25 and −1.13 GPa, which is a bulk modulus of 59.5 GPa. Each 1% of volume changes a by 0.37% and c by 0.25%.", "The integral of the spin density's size, which is 0.21 μB per atom, changes by −3.13% when squeezed and by +3.22% when stretched, so d ln m/d ln V is 1.59.", "Its elastic constants didn't settle whether the structure is mechanically stable, and these results are for it with its symmetry kept.", "The remaining notes are on the crystal's structure and ground state.", "In its magnetic order, a distortion strains the crystal by up to 0.6% and shifts atoms by up to 0.04 Å, which is averaged out in the structure that is given."]}, "run_times": {"this_property": ["r²SCAN relaxation in a fixed cell, 6 runs (18 atoms, 288 k-points, spin-polarised): from 1.7 min (2 steps) to 3.2 min (4 steps) on 16 vCPUs (Intel Xeon), summing to 14 min."]}}